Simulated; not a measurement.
{"formula": "NaMn6(P3O10)(P2O7)2", "space_group": "P2_1/m", "property": "magnetic ordering temperature, exchange couplings and magnons", "method": {"name": "r²SCAN+U (U = 1.7 eV on Mn) fit to collinear orders' energies, with a classical Monte Carlo", "program": "The DFT code and UppASD 6.0.2", "known_error": "On oxides and fluorides with a U it was mostly too low, and came within a quarter of the measured ordering temperature for 7 of 9 in our first test but only 1 of 11 in a second, where it gave 0.1 to 2 times the measured one, and it was far too high for a ferromagnetic iodide."}, "notes": ["These values belong to the calculated collinear order, which may well not be the real one, and another order would have others.", "The couplings are from the energies of collinear orders, with the relaxed crystal held. 23 runs were made, in cells of up to 152 atoms. The k-meshes have 10 to 20 points.", "The model leaves out anisotropy, which can hold a collinear order against a small gain.", "The Curie–Weiss temperature is much rougher than an ordering temperature, and can have the wrong sign where couplings compete.", "A coupling's neighbours are the number of such pairs that an atom of its first site has, on average.", "With the same couplings, quantum spins S would have mean-field and Curie–Weiss temperatures (S + 1)/S times as large as these classical ones.", "With a U the couplings and magnons may still be too strong. Classical spins order too low, which can hide that in the temperature.", "An element's sites are numbered as they come in the structure.", "The remaining notes are on the crystal's structure and ground state.", "In our tests on oxides of divalent Mn or Ni, the gap in r²SCAN with a U was mostly too narrow, by up to 1.8 eV.", "r²SCAN+U can choose the wrong magnetic order, or give one to a crystal that really has none."], "caution": "Some of these results are doubtful; see the notes after them.", "values": {"neel_temperature_K": null, "mean_field_temperature_K": null, "curie_weiss_temperature_K": -4.1, "model_keeps_the_order": false, "magnon_bandwidth_meV": null, "mean_spins_with_what_they_induce_μB": {"Mn1": 5.0, "Mn2": 5.0, "Mn3": 5.0}, "chief_couplings": [{"pair": "Mn2–Mn3", "distance_Å": 3.28, "neighbours": 1, "spins": "parallel", "J_meV": -0.25}, {"pair": "Mn2–Mn3", "distance_Å": 3.46, "neighbours": 1, "spins": "parallel", "J_meV": 1.35}, {"pair": "Mn2–Mn3", "distance_Å": 5.1, "neighbours": 1, "spins": "parallel", "J_meV": -0.45}, {"pair": "Mn1–Mn3", "distance_Å": 3.41, "neighbours": 1, "spins": "opposed", "J_meV": 0.79}, {"pair": "Mn1–Mn3", "distance_Å": 5.37, "neighbours": 1, "spins": "opposed", "J_meV": -1.21}, {"pair": "Mn2–Mn2", "distance_Å": 5.08, "neighbours": 1, "spins": "opposed", "J_meV": 0.86}, {"pair": "Mn2–Mn2", "distance_Å": 5.29, "neighbours": 1, "spins": "opposed", "J_meV": -1.63}, {"pair": "Mn2–Mn2", "distance_Å": 5.37, "neighbours": 2, "spins": "parallel", "J_meV": -0.48}, {"pair": "Mn1–Mn1", "distance_Å": 5.37, "neighbours": 2, "spins": "parallel", "J_meV": -0.92}, {"pair": "Mn3–Mn3", "distance_Å": 5.37, "neighbours": 2, "spins": "parallel", "J_meV": 0.5}, {"pair": "Mn1–Mn2", "distance_Å": 5.47, "neighbours": 1, "spins": "opposed", "J_meV": -0.56}]}, "structure": {"cell": {"a": 5.37, "b": 26.681, "c": 6.585, "beta": 107.34}, "sites": [["Na", "2e", 0.2301, 0.25, 0.4326], ["Mn", "4f", 0.1236, 0.6833, 0.2795], ["Mn", "4f", 0.1836, 0.5441, 0.6853], ["Mn", "4f", 0.2116, 0.0982, 0.0863], ["P", "2e", 0.4599, 0.25, 0.9132], ["P", "4f", 0.2463, 0.6679, 0.8064], ["P", "4f", 0.2884, 0.5245, 0.2048], ["P", "4f", 0.316, 0.1103, 0.6146], ["O", "2e", 0.1748, 0.25, 0.7871], ["O", "2e", 0.6464, 0.25, 0.781], ["O", "4f", 0.0673, 0.6651, 0.9473], ["O", "4f", 0.1187, 0.6943, 0.5989], ["O", "4f", 0.1265, 0.548, 0.9969], ["O", "4f", 0.1378, 0.5211, 0.367], ["O", "4f", 0.1422, 0.0956, 0.3943], ["O", "4f", 0.1545, 0.1224, 0.7651], ["O", "4f", 0.386, 0.6193, 0.7901], ["O", "4f", 0.4125, 0.0253, 0.1749], ["O", "4f", 0.4616, 0.0592, 0.7054], ["O", "4f", 0.4937, 0.6511, 0.3901], ["O", "4f", 0.4946, 0.7035, 0.9335]], "relaxed_in": "r²SCAN+U (U = 1.7 eV on Mn)", "starting_structure": "a measured one from the Crystallography Open Database"}, "ground_state": {"method": "r²SCAN+U", "program": "dft", "energy_above_hull_meV_per_atom": 0, "magnetic_order": "antiferromagnetic", "kind_of_order_is_decided_in_this_method": false}, "notes_on_the_results": {"notes": ["They are fitted to E = −Σ J e·e over pairs of unit vectors, so a positive J favours parallel spins. There are 16 couplings, out to 5.5 Å, which take in those of longer bonds. Of the couplings, 5 are too small to tell from none, and taken as none. The fit misses the energies by 0.15 meV per spin, where those energies span 2.8 meV per spin. So large a misfit could hide weak couplings that matter, so the results are rough. One of the orders lies 1.6 meV per spin below the calculated order.", "All of one atom's couplings add up to: Mn1 −0.85, Mn2 +1.02, Mn3 +2.07 meV. In such a sum each counts as positive where it favours this order. In the model, parallel spins lie 0.91 meV per spin above this order, with the structure held.", "Cooled in UppASD, the model ends in a spiral or canted state, 1.6 meV per spin below this order. That gain is 81.4% of the cooled state's energy. In that state the Mn1–Mn3 pairs at 3.41 Å that are opposed in this order have a mean cosine of +1.00, and the Mn1–Mn1 pairs at 5.37 Å that are parallel in this order have a mean cosine of −1.00.", "In a classical Monte Carlo (UppASD) the cooled state orders at 4.4 K, against 17 K in mean field. Since that state isn't the collinear order that was calculated, neither of its temperatures is given as a value. In one direction its order has next to no stiffness, since its layers or chains are hardly coupled or since couplings cancel, and a lone layer or chain of such spins never quite orders. So the Monte Carlo's figure is only an estimate: the temperature at which the order spreads across the finite sample that was simulated, or across one of its layers. Whether and where the real crystal orders would depend on its anisotropy and on quantum fluctuations, which are left out.", "The remaining notes are on the crystal's structure and ground state.", "The magnetic order is undecided, since the lowest states are too close to rank with confidence.", "The gap depends on the order: in r²SCAN+U and on the same k-points, another state, with a net moment of 5.0 μB per formula unit, has a gap that is 0.16 eV narrower."]}, "run_times": {"this_property": ["r²SCAN+U single point, 23 runs (spin-polarised): from 23 s (76 atoms, 20 k-points) to 3.0 min (152 atoms, 10 k-points) on 16 vCPUs, summing to 23 min.", "UppASD, classical Heisenberg Monte Carlo temperature scan with the model's ground state (12 spins and 40 couplings per cell, supercells of some thousands of spins): 65 s on 16 vCPUs (AMD EPYC).", "Together these used 6.4 vCPU-hours."]}}